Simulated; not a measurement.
{"material": "amorphous CaO on GaN", "family": "amorphous insulators on GaN and silicon carbide", "design": {"channel": "GaN", "host": "Ca", "guest": null, "share": 0.5, "nitrogen": 0}, "what": "one cell of amorphous CaO", "formula": "Ca56O56", "method": "Quenched from the melt with the learned potential PET-MAD, which also gave the vibrations, and relaxed with its cell in r²SCAN (our DFT code). The gap with vibrations is from one snapshot, so its difference from the gap at rest is noisy. A gap is at Γ. It passes over one filled level for every 20 anions, and up to as many empty ones that are spread over fewer than ten atoms. Our DFT code is version 0.2.0, and VASP is version 6.6.1, in our patched build r10. PET-MAD gives forces in two ways, as the gradient of its energy and by a quicker direct prediction, which needn't agree with it. This cell was quenched with the gradient, and the glasses in the method's own check against measurements with the direct forces. The optical permittivity is from r²SCAN in VASP.", "check_against_measurements": {"summary": "Barriers for holes were compared with 18 photoemission values from three groups, mostly of simple oxides on GaN. A change of insulator within one group's values was 0.63 eV off, against 1.03 eV for predicting no change, but among the metal oxides alone it was hardly better than predicting no change. Barriers for electrons failed the same check (1.6 eV off, no better than no change), and oxynitrides, the interface's own dipole and the other properties are unchecked.", "properties": {"barrier for holes": {"bar": "missed, with an error in a change of 0.63 eV, where 0.5 was allowed and predicting no change gives 1.03", "least_change_taken_as_resolved": "0.65 eV"}}, "failed": {"barrier for electrons": "an error in a change of 1.63 eV, against a bar of 0.50 and 1.60 for predicting no change"}}, "known_limit": "Against 12 measured cases on GaN and SiC, ten of this method's conduction edges were within about 0.8 eV, as often high as low. MgO's was about 3 eV too low, and that of an oxide of Al and Ti 1.5 eV too high. So a change in the barrier for electrons between insulators was no better than predicting none.", "caveats": ["By our own rule, a cell is partly crystallised if its cations' strongest Bragg peak is over half a perfect crystal's. Glassy ones have 0.15 to 0.4 of it, and some lie between.", "The hybrid's gaps of these glasses can miss those of real films by about 2 eV either way. Silica's is 9.9 eV against a measured 8.9 (Afanas'ev and Stesmans, 2000), and MgO's barriers on GaN are 2.3 eV for holes and 0.1 for electrons, against a measured 1.2 and 2.8 (Supardan and colleagues, 2019)."], "quench_ps": 13.8, "partly_crystallised": false, "density_g_cm3": 2.93, "optical_permittivity_zz": 3.36, "gap_ev": {"r2scan": 3.182, "hse06": 4.121, "dielectric_dependent_pbe0": 5.255, "dielectric_dependent_pbe0_with_vibrations": 4.998}, "cations": {"Ca": {"anions_around": 5.018, "median_bond_angstrom": 2.339}}, "largest_force_left_ev_angstrom": 0.061, "structure_from_learned_potential": {"lattice_angstrom": [[12.108, 0.0, 0.0], [0.0, 12.108, 0.0], [0.0, 0.0, 12.108]], "sites_fractional": [["O", 0.6629, 0.9729, 0.4798], ["O", 0.6659, 0.9999, 0.1736], ["Ca", 0.6542, 0.0943, 0.338], ["Ca", 0.0968, 0.5354, 0.2933], ["Ca", 0.3331, 0.7704, 0.718], ["O", 0.3468, 0.1284, 0.4631], ["O", 0.5137, 0.4485, 0.3233], ["Ca", 0.8901, 0.6574, 0.5796], ["Ca", 0.8119, 0.3335, 0.0992], ["O", 0.0957, 0.0511, 0.5621], ["Ca", 0.4024, 0.5155, 0.7207], ["O", 0.4884, 0.6765, 0.6802], ["Ca", 0.755, 0.1895, 0.8529], ["Ca", 0.2762, 0.0023, 0.5887], ["Ca", 0.1408, 0.6033, 0.7527], ["Ca", 0.219, 0.2898, 0.734], ["Ca", 0.8937, 0.6926, 0.8462], ["O", 0.5957, 0.1788, 0.7326], ["Ca", 0.5028, 0.288, 0.8531], ["O", 0.3183, 0.9192, 0.8443], ["Ca", 0.3572, 0.0784, 0.2885], ["O", 0.0896, 0.3248, 0.5949], ["Ca", 0.3832, 0.9285, 0.0268], ["Ca", 0.0209, 0.9679, 0.4073], ["O", 0.016, 0.5853, 0.4558], ["O", 0.4455, 0.1119, 0.9686], ["O", 0.5967, 0.2429, 0.478], ["Ca", 0.3484, 0.5093, 0.237], ["O", 0.468, 0.2139, 0.2165], ["O", 0.1782, 0.456, 0.1354], ["O", 0.7277, 0.48, 0.2119], ["O", 0.1078, 0.4113, 0.882], ["Ca", 0.776, 0.8605, 0.3866], ["O", 0.7383, 0.7276, 0.2502], ["Ca", 0.1873, 0.7913, 0.911], ["Ca", 0.2167, 0.456, 0.5121], ["Ca", 0.7799, 0.6173, 0.0953], ["O", 0.5192, 0.8198, 0.9866], ["O", 0.8585, 0.02, 0.3335], ["O", 0.8394, 0.071, 0.7295], ["O", 0.6437, 0.2985, 0.9909], ["Ca", 0.5693, 0.3896, 0.1513], ["Ca", 0.4691, 0.639, 0.0155], ["Ca", 0.6955, 0.3652, 0.3701], ["O", 0.2501, 0.3539, 0.3552], ["Ca", 0.5381, 0.8593, 0.5527], ["Ca", 0.262, 0.0934, 0.8766], ["Ca", 0.3978, 0.6641, 0.4905], ["Ca", 0.8407, 0.0477, 0.1516], ["O", 0.9158, 0.8393, 0.5293], ["Ca", 0.9076, 0.2004, 0.3523], ["O", 0.7689, 0.498, 0.4955], ["O", 0.9168, 0.8651, 0.8108], ["O", 0.6, 0.9084, 0.7213], ["Ca", 0.6926, 0.3459, 0.6253], ["Ca", 0.4522, 0.2123, 0.6038], ["Ca", 0.9476, 0.017, 0.9027], ["O", 0.7518, 0.7019, 0.711], ["Ca", 0.9455, 0.4098, 0.5083], ["O", 0.582, 0.7046, 0.4628], ["O", 0.885, 0.181, 0.0027], ["Ca", 0.0373, 0.7827, 0.1319], ["O", 0.4221, 0.4494, 0.0677], ["Ca", 0.5842, 0.1353, 0.0906], ["O", 0.9787, 0.9517, 0.0769], ["O", 0.9664, 0.6169, 0.1852], ["O", 0.1468, 0.7828, 0.705], ["O", 0.8021, 0.3344, 0.7648], ["Ca", 0.0642, 0.2449, 0.9655], ["O", 0.1944, 0.1674, 0.0804], ["Ca", 0.6383, 0.601, 0.6073], ["Ca", 0.0259, 0.9071, 0.6714], ["Ca", 0.1326, 0.2949, 0.2283], ["Ca", 0.711, 0.1105, 0.5917], ["O", 0.9777, 0.3767, 0.3176], ["O", 0.4525, 0.6738, 0.1982], ["Ca", 0.3548, 0.2571, 0.0632], ["Ca", 0.5787, 0.8386, 0.1652], ["O", 0.5736, 0.4396, 0.7372], ["Ca", 0.5964, 0.6169, 0.3049], ["O", 0.1266, 0.8506, 0.3122], ["Ca", 0.0323, 0.5271, 0.0354], ["O", 0.9654, 0.5763, 0.7185], ["O", 0.0454, 0.687, 0.9576], ["O", 0.217, 0.8522, 0.0828], ["Ca", 0.9453, 0.4257, 0.8071], ["Ca", 0.7807, 0.8889, 0.6865], ["O", 0.3464, 0.8372, 0.5368], ["Ca", 0.6952, 0.4613, 0.8801], ["O", 0.3056, 0.625, 0.8664], ["O", 0.2566, 0.6227, 0.3634], ["Ca", 0.1743, 0.2038, 0.4669], ["O", 0.863, 0.4794, 0.9746], ["O", 0.749, 0.2292, 0.2422], ["Ca", 0.9745, 0.1757, 0.6561], ["O", 0.0851, 0.1385, 0.8222], ["Ca", 0.1504, 0.7275, 0.4831], ["Ca", 0.5997, 0.7517, 0.826], ["Ca", 0.8557, 0.5736, 0.3236], ["O", 0.4162, 0.9321, 0.2141], ["Ca", 0.4885, 0.022, 0.8022], ["Ca", 0.2993, 0.7892, 0.2466], ["Ca", 0.2663, 0.4684, 0.9648], ["O", 0.3237, 0.3093, 0.8856], ["O", 0.3447, 0.3634, 0.6083], ["O", 0.0932, 0.1295, 0.3137], ["Ca", 0.1284, 0.0078, 0.1634], ["O", 0.8435, 0.244, 0.5212], ["O", 0.2651, 0.6, 0.6112], ["O", 0.3417, 0.1223, 0.7153], ["O", 0.6495, 0.6178, 0.9628], ["Ca", 0.4293, 0.3031, 0.3878]]}, "structure_after_r2scan": {"lattice_angstrom": [[12.377, -0.272, 0.004], [-0.272, 12.06, 0.059], [0.004, 0.059, 11.929]], "sites_fractional": [["O", 0.658, 0.9741, 0.4789], ["O", 0.6675, 0.0095, 0.1658], ["Ca", 0.663, 0.0983, 0.337], ["Ca", 0.0879, 0.5484, 0.2961], ["Ca", 0.3337, 0.7575, 0.7202], ["O", 0.3479, 0.12, 0.4574], ["O", 0.5156, 0.4548, 0.3197], ["Ca", 0.8834, 0.6532, 0.5847], ["Ca", 0.8033, 0.3391, 0.0912], ["O", 0.099, 0.0445, 0.5606], ["Ca", 0.4004, 0.4961, 0.7262], ["O", 0.4861, 0.6675, 0.687], ["Ca", 0.7521, 0.1871, 0.8519], ["Ca", 0.2765, 0.9913, 0.5838], ["Ca", 0.1391, 0.5954, 0.7527], ["Ca", 0.2332, 0.2752, 0.721], ["Ca", 0.9007, 0.6812, 0.8483], ["O", 0.5971, 0.1683, 0.7286], ["Ca", 0.5087, 0.2829, 0.8408], ["O", 0.3221, 0.9118, 0.8414], ["Ca", 0.365, 0.0853, 0.2794], ["O", 0.0995, 0.3191, 0.5916], ["Ca", 0.3859, 0.9272, 0.0271], ["Ca", 0.0161, 0.9659, 0.4054], ["O", 0.006, 0.5983, 0.4569], ["O", 0.4405, 0.1143, 0.9621], ["O", 0.6028, 0.2404, 0.4716], ["Ca", 0.3407, 0.5091, 0.2416], ["O", 0.4725, 0.2239, 0.2074], ["O", 0.1715, 0.4733, 0.143], ["O", 0.7296, 0.4844, 0.2106], ["O", 0.0951, 0.4078, 0.901], ["Ca", 0.77, 0.8642, 0.393], ["O", 0.7354, 0.7357, 0.25], ["Ca", 0.1917, 0.7868, 0.9143], ["Ca", 0.2253, 0.4468, 0.5042], ["Ca", 0.7732, 0.6238, 0.0945], ["O", 0.5195, 0.8229, 0.9858], ["O", 0.8557, 0.0235, 0.3382], ["O", 0.8403, 0.0687, 0.7357], ["O", 0.6388, 0.3039, 0.9884], ["Ca", 0.5646, 0.414, 0.1359], ["Ca", 0.4537, 0.6428, 0.0213], ["Ca", 0.6949, 0.3704, 0.3604], ["O", 0.2637, 0.3464, 0.3473], ["Ca", 0.5379, 0.8564, 0.5558], ["Ca", 0.2618, 0.0793, 0.8743], ["Ca", 0.3982, 0.6568, 0.495], ["Ca", 0.8423, 0.0561, 0.1533], ["O", 0.9005, 0.841, 0.5377], ["Ca", 0.9133, 0.207, 0.3568], ["O", 0.7688, 0.4997, 0.4966], ["O", 0.9197, 0.8583, 0.8131], ["O", 0.6039, 0.9011, 0.726], ["Ca", 0.6993, 0.3464, 0.6169], ["Ca", 0.4595, 0.2008, 0.5946], ["Ca", 0.944, 0.015, 0.9004], ["O", 0.7481, 0.6863, 0.7281], ["Ca", 0.9539, 0.4151, 0.5151], ["O", 0.5818, 0.7043, 0.4666], ["O", 0.8837, 0.1894, 0.9967], ["Ca", 0.0371, 0.789, 0.1317], ["O", 0.4063, 0.4544, 0.073], ["Ca", 0.5798, 0.142, 0.0866], ["O", 0.98, 0.961, 0.0806], ["O", 0.9585, 0.625, 0.1865], ["O", 0.1484, 0.7762, 0.691], ["O", 0.7898, 0.3403, 0.7704], ["Ca", 0.0655, 0.2349, 0.9662], ["O", 0.2013, 0.1749, 0.0779], ["Ca", 0.6322, 0.5952, 0.6099], ["Ca", 0.0283, 0.8995, 0.6716], ["Ca", 0.1366, 0.3031, 0.2272], ["Ca", 0.7161, 0.1075, 0.5937], ["O", 0.9992, 0.3785, 0.3317], ["O", 0.446, 0.6816, 0.206], ["Ca", 0.3611, 0.2639, 0.0518], ["Ca", 0.5784, 0.8458, 0.1658], ["O", 0.5736, 0.435, 0.7249], ["Ca", 0.5923, 0.6239, 0.3046], ["O", 0.1271, 0.8524, 0.3163], ["Ca", 0.0248, 0.5297, 0.0416], ["O", 0.9665, 0.5651, 0.7157], ["O", 0.0469, 0.6889, 0.9598], ["O", 0.2175, 0.8599, 0.0848], ["Ca", 0.9393, 0.4182, 0.8166], ["Ca", 0.7822, 0.8819, 0.6951], ["O", 0.3502, 0.8289, 0.536], ["Ca", 0.6923, 0.4718, 0.8696], ["O", 0.2958, 0.6314, 0.8751], ["O", 0.254, 0.6181, 0.3726], ["Ca", 0.1817, 0.1972, 0.4604], ["O", 0.8552, 0.5004, 0.967], ["O", 0.7649, 0.2342, 0.2436], ["Ca", 0.9832, 0.1675, 0.6523], ["O", 0.0901, 0.128, 0.8202], ["Ca", 0.1543, 0.7228, 0.4926], ["Ca", 0.596, 0.7437, 0.8314], ["Ca", 0.8496, 0.5922, 0.3284], ["O", 0.4217, 0.9367, 0.2128], ["Ca", 0.4906, 0.0139, 0.8018], ["Ca", 0.2992, 0.7945, 0.2547], ["Ca", 0.2562, 0.4711, 0.9681], ["O", 0.3379, 0.3394, 0.8621], ["O", 0.3548, 0.3518, 0.5895], ["O", 0.0872, 0.1316, 0.311], ["Ca", 0.1307, 0.0147, 0.1655], ["O", 0.851, 0.2444, 0.5303], ["O", 0.267, 0.5847, 0.6199], ["O", 0.3431, 0.1177, 0.713], ["O", 0.6248, 0.5999, 0.9825], ["Ca", 0.4352, 0.3069, 0.386]]}, "run_times": ["r²SCAN and HSE06 on the channel's crystal in our DFT code (4 atoms): 11 s on 16 vCPUs (Intel Xeon).", "melt and quench of the insulator on the channel with PET-MAD, 10 runs (295 atoms): 620 to 1,533 s each on 16 vCPUs (AMD EPYC, Intel Xeon).", "r²SCAN relaxation of the stack in our DFT code, 10 runs (385 atoms): 475 to 1,328 s each on 16 vCPUs (AMD EPYC, Intel Xeon).", "melt, quench and vibrations of the glass with PET-MAD, on its energy's gradient, 6 runs (112 atoms): 2,857 to 2,943 s each on 4 vCPUs (AMD EPYC).", "r²SCAN relaxation of the glass in our DFT code, 6 runs (112 atoms): 102 to 581 s each on 16 vCPUs (AMD EPYC, Intel Xeon).", "levels of the glass in our DFT code, once with HSE06 and twice with dielectric-dependent PBE0, 6 runs (112 atoms): 280 to 497 s each on 16 vCPUs (AMD EPYC)."]}